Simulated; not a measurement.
{"formula": "VNi2Ir2", "space_group": "C2/m", "property": "magnetic ground state among collinear orders", "method": {"name": "r²SCAN", "program": "dft", "known_error": "On metals of V to Ni other than oxides and halides in our tests, it told rightly whether a magnet has a net moment or is an antiferromagnet in 82 of 96, made strong magnets' net moments 14% too large on average, and gave moments to 13 of 22 that have no magnetic order. Its competing phases and elements may have used any of our builds. Put on one zero, their energies agreed within 0.13 meV per atom in nine of ten, but about one magnetic run in fifty ended in another state."}, "notes": ["The moments are spins alone, and a site's is that within a sphere whose radius is about 0.4 of its atom's shortest bond.", "The values with spin–orbit coupling rest on a further run, with no atom moved and the spins started along c. All the others leave it out.", "The polarisation is averaged over about 0.1 eV.", "Moments that are too large can reverse the polarisation's sign, as they do in iron.", "In our tests r²SCAN made most magnetic metals' net moments too large, a few by over half. A weak moment can be several times too large, and even a large one may not be real."], "caution": "Some of these results are doubtful; see the notes after them.", "values": {"magnetic_order": "ferromagnetic", "kind_of_order_is_decided_in_this_method": false, "net_moment_μB_per_formula_unit": 0.68, "magnetisation_T": 0.13, "site_moments_μB": {"V": -0.08, "Ni": 0.29, "Ir": 0.11}, "spin_polarisation_at_fermi_level_percent": 5, "with_spin_orbit": {"sizes_of_spin_moments_μB": {"Ni": 0.19}, "net_spin_moment_μB_per_formula_unit": 0.43}, "without_it_on_the_same_k_points": {"sizes_of_spin_moments_μB": {"Ni": 0.33}, "net_spin_moment_μB_per_formula_unit": 0.76}, "list_of_orders": [{"order": "parallel spins", "energy_meV_per_magnetic_atom": 0}, {"order": "no moments", "energy_meV_per_magnetic_atom": 0.7}]}, "structure": {"cell": {"a": 8.147, "b": 3.688, "c": 5.74, "beta": 133.55}, "sites": [["V", "2a", 0, 0, 0], ["Ni", "4i", 0.1982, 0, 0.591], ["Ir", "4i", 0.4047, 0, 0.2046]], "relaxed_in": "r²SCAN", "starting_structure": "a calculated one from the Alexandria database"}, "ground_state": {"method": "r²SCAN", "program": "dft", "energy_above_hull_meV_per_atom": 98}, "notes_on_the_results": {"notes": ["By their coarse meshes of k-points, the list's energies can be several meV off.", "The magnetic order is undecided, since the lowest states are too close to rank with confidence. One of them has no moments, and the values are for another. DFT often gives a metal weak moments that the real one lacks, so this one's may not be real.", "This is the lowest state found from 13 collinear starts. The list's distances and energies, per Ni, are from rougher runs with fewer k-points, on the structure relaxed from parallel spins. With the two compared states relaxed and with the full k-points, the best other state lies 0.3 meV per Ni higher."]}}